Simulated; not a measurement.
{"formula": "Ba3MnO5", "space_group": "I4/mcm", "property": "band gap", "method": {"name": "HSE06, without phonons or spin–orbit coupling", "program": "dft", "known_error": "In our tests on 44 magnetic insulators of 3d metals, HSE06 missed the measured gap, mostly an edge of absorption, by 0.7 eV on average, and was usually too wide."}, "notes": ["HSE06's band edges were sought on its k-mesh, at points where the ground state's bands lie at or near their edges, and where its own levels pointed to a narrower gap. So a place that symmetry doesn't fix is usually taken from those bands, and is only rough.", "Excitations within a partly filled d shell can absorb light far below this gap.", "Coordinates of k are in the reciprocal axes of the conventional cell.", "The remaining notes are on the crystal's structure and ground state.", "r²SCAN+U can choose the wrong magnetic order, or give one to a crystal that really has none."], "structure": {"cell": {"a": 7.225, "c": 11.945}, "sites": [["Ba", "4a", 0, 0, 0.25], ["Ba", "8h", 0.1776, 0.6776, 0], ["Mn", "4b", 0, 0.5, 0.25], ["O", "4c", 0, 0, 0], ["O", "16l", 0.1305, 0.6305, 0.3481]], "relaxed_in": "r²SCAN+U (U = 1.7 eV on Mn)", "starting_structure": "a calculated one from the Materials Project"}, "values": {"band_gap_eV": 2.76, "gap_type": "indirect", "valence_top_at": "Γ", "conduction_bottom_at": "zone-boundary point k = (0.5, 0, 0.5)", "least_direct_gap_eV": 2.79, "least_direct_gap_at": "near k = (0.07, 0.07, 0)", "sizes_of_the_largest_moments_within_atomic_spheres_μB": {"Mn": 2.35}}, "ground_state": {"method": "r²SCAN+U", "program": "dft", "energy_above_hull_meV_per_atom": 52, "band_gap_eV": 1.36, "magnetic_order": "antiferromagnetic"}, "run_times": {"this_property": ["HSE06 single point with band energies (18 atoms, 3×3×3 k-mesh, bands at 5 k-points, spin-polarised): 64 s on 16 vCPUs (AMD EPYC)."]}}